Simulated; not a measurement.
{"material": "I4/mcm Mo₅Si₃(100) on P4₁2₁2 Ti₅Si₄(001)", "family": "joints between two conductors", "design": {"substrate": "Ti5Si4", "film": "Mo5Si3", "fit": 1}, "method": "One abrupt interface between two stoichiometric slabs in vacuum, at 0 K, with the film strained to the substrate. Indices are on the axes of each space group's standard setting. Each crystal was relaxed beforehand in r²SCAN+rVV10 in VASP. The learned potential PET-MAD ranked its faces and endings, and with D3 chose the arrangement, and but for magnetic metals and some other magnets set the film's thinning and inner displacements and each slab's far face, which DFT holds as they are. r²SCAN+rVV10 in our DFT code (PAW, 480 eV, dipole correction) relaxed up to 6 Å on each side of the interface, and the same atoms of each slab alone, for up to three pairs of endings. The values are those of the pair with the highest work of separation less the cost of its two cuts, which is the potential's less what the bare slabs gain in DFT.", "check_against_measurements": {"summary": "The works were compared with published values for 30 pairs. The 6 pairs of solid elements, whose values rest on estimated surface energies, were 0.27 J/m² off (root mean square), but the 24 of a metal on a carbide, nitride or boride, mostly measured as liquid drops and then raised by 28% (the median by which the solid metals' calculated surface energies exceed their liquids' measured surface tensions), were 1.3 J/m² too high on average, and their differences hardly beat predicting none (1.15 against 1.26 J/m²). The work functions of 41 faces, nearly all of elements, were 0.31 eV off, and 0.11 eV too low on average. Works between other compounds, and the distance, are unchecked. About a fifth of the library was added after this comparison: most of its magnets, ordered alloys and semimetals, every crystal of over 24 atoms, and those with Pr, Nd or a noble gas.", "properties": {"work of separation": {"bar": "missed, with an error in a change of 1.18 J/m², against a bar of 0.45 and 1.44 for predicting no change", "least_change_taken_as_resolved": "1.45 J/m²"}, "contact potential": {"bar": "missed, with an error in a change of 0.41 eV, against a bar of 0.30 and 0.82 for predicting no change", "least_change_taken_as_resolved": "0.45 eV"}}}, "warnings": ["Only those faces of Ti₅Si₄ that have small cells were tried, so it may have one of lower energy.", "Nothing tests how far the two crystals would react in time, or whether this interface could be grown. Other faces, endings or oxygen contents can give very different values."], "caution": "Some of these results are doubtful; see the notes after them.", "substrate": {"formula": "Ti5Si4", "space_group": "P4_12_12", "lattice_lengths_A": [6.679, 6.679, 12.144], "face": "(001)", "cells_in_the_ending": 1, "outer_planes_before_relaxing": "Si, Ti at 0.4 Å, Ti at 0.8 Å, Ti at 1.2 Å (the cut goes through a plane of Si₂, and leaves it partly filled, with Si)", "on_the_relaxed_bare_face": "each element's outermost atom lies at a depth of 0.0 Å for Si and 0.7 Å for Ti", "bare_work_function_eV": 4.03}, "film": {"formula": "Mo5Si3", "space_group": "I4/mcm", "lattice_lengths_A": [9.634, 9.634, 4.892], "face": "(100)", "cells_in_the_ending": 1, "outer_planes_before_relaxing": "Mo₂, Mo₂Si₂ at 0.7 Å, Mo₂ at 1.5 Å, Si₂ at 2.4 Å", "on_the_relaxed_bare_face": "each element's outermost atom lies at a depth of 0.0 Å for Mo and 0.2 Å for Si", "note": "The lattice lengths are the unstrained crystal's, and the bare levels the strained film's.", "bare_work_function_eV": 4.24}, "fit": "2 cells of Mo₅Si₃(100) on 2 of Ti₅Si₄(001), with [010] along [110], in 89.2 Å² and 168 atoms; the film is strained by −2.0% and −3.5% in the plane and +2.0% along its normal", "values": {"work_of_separation_J_per_m2": 4.69, "shortest_distance_across_A": 2.49, "contact_potential_eV": 0.21}, "standard_errors": {}, "definitions": {"work_of_separation_J_per_m2": "The energy to part the interface into two relaxed slabs, with the film still strained.", "shortest_distance_across_A": "The shortest distance between an atom of the substrate and one of the film.", "contact_potential_eV": "The film's work function less the substrate's, on the bare faces that join."}, "search": ["the learned potential PET-MAD, with D3's dispersion, relaxed 108 placings of 9 pairs of endings, and has a work of separation of 5.01 J/m² for this one", "Ti₅Si₄ ends, before relaxing and in one cell of its face, in Si, Ti at 0.4 Å, Ti at 0.8 Å, Ti at 1.2 Å (the cut goes through a plane of Si₂, and leaves it partly filled, with Si)", "Mo₅Si₃ ends, before relaxing and in one cell of its face, in Mo₂, Mo₂Si₂ at 0.7 Å, Mo₂ at 1.5 Å, Si₂ at 2.4 Å"], "other_endings": ["in the same DFT with Ti₅Si₄ ending in Ti, Si₂ at 0.5 Å, Ti₂ at 1.1 Å, Si₂ at 1.8 Å, which ranks 0.29 J/m² behind: contact potential −0.18 eV and work of separation 4.25 J/m², with a bare work function of 4.42 eV for Ti₅Si₄ and Mo–Ti nearest across (its joined cell's furthest atom, of Si, moved 2.52 Å; less sure, for a rearranged joined cell)", "in the same DFT with Ti₅Si₄ ending in Ti, Ti at 0.4 Å, Si₂ at 0.9 Å, Ti₂ at 1.5 Å, which ranks 0.33 J/m² behind: contact potential +0.64 eV and work of separation 4.22 J/m², with a bare work function of 3.60 eV for Ti₅Si₄ and Mo–Ti nearest across (its joined cell's furthest atom, of Ti, moved 3.12 Å; less sure, for a rearranged joined cell)"], "bonding": "shortest distance across 2.49 Å (Si–Ti, the film's atom first); contacts within 1.17 times their covalent radii and 0.7 Å of both atoms' shortest: Si–Ti 5.6 per nm² at 2.49–2.69 Å, Mo–Si 15.7 per nm² at 2.50–2.70 Å, Mo–Ti 13.5 per nm² at 2.58–3.19 Å", "structure": {"cell_A": [[6.679, 6.679, 0.0], [-6.679, 6.679, 0.0], [0.0, 0.0, 40.32]], "symbols": "Si Ti Ti Si Si Ti Ti Ti Si Si Ti Ti Si Si Ti Ti Ti Si Si Ti Ti Si Si Ti Ti Ti Si Si Ti Ti Si Si Ti Ti Ti Si Si Ti Ti Si Si Ti Ti Ti Si Si Ti Ti Si Si Ti Ti Ti Si Si Ti Ti Si Si Ti Ti Ti Si Si Ti Ti Si Si Ti Ti Ti Si Si Si Mo Mo Mo Mo Si Si Mo Mo Mo Mo Si Si Mo Mo Si Si Mo Mo Mo Mo Si Si Mo Mo Mo Mo Si Si Mo Mo Si Si Mo Mo Mo Mo Si Si Mo Mo Mo Mo Si Si Mo Mo Si Si Mo Mo Mo Mo Si Si Mo Mo Mo Mo Si Si Mo Mo Si Si Mo Mo Mo Mo Si Si Mo Mo Mo Mo Si Si Mo Mo Si Si Mo Mo Mo Mo Si Si Mo Mo Mo Mo Si Si Mo Mo", "substrate_atoms": 72, "positions_from_the_learned_potential_A": [[1.49, 5.89, 7.02], [-0.1, 7.67, 7.33], [3.29, 4.31, 7.41], [1.99, 2.28, 7.92], [4.6, 6.37, 8.0], [-0.01, 11.1, 8.54], [-2.18, 8.9, 8.81], [-4.35, 6.72, 9.37], [0.29, 2.02, 9.6], [4.3, 4.7, 9.75], [2.35, 3.31, 10.33], [-1.0, 6.71, 10.39], [0.93, 5.3, 10.96], [-3.02, 8.03, 11.12], [-1.04, 10.0, 11.49], [1.14, 1.15, 11.89], [3.32, 5.65, 12.27], [1.33, 3.64, 12.65], [-1.37, 7.63, 12.82], [0.03, 5.7, 13.37], [-3.36, 9.03, 13.41], [-1.96, 10.96, 13.98], [-4.66, 6.95, 14.14], [0.04, 2.32, 14.51], [2.18, 4.49, 14.88], [4.39, 6.66, 15.3], [-0.32, 11.36, 15.72], [-4.29, 8.63, 15.74], [-2.36, 10.01, 16.39], [1.01, 6.71, 16.49], [-0.9, 8.14, 17.15], [2.95, 5.39, 17.11], [1.05, 3.38, 17.39], [5.31, 5.51, 17.94], [-3.41, 7.72, 18.02], [3.25, 3.62, 18.74], [-5.19, 5.89, 7.02], [-0.1, 0.99, 7.33], [-3.39, 4.31, 7.41], [1.99, 8.96, 7.92], [-2.08, 6.37, 8.0], [-0.01, 4.42, 8.54], [-2.18, 2.22, 8.81], [2.33, 6.72, 9.37], [0.29, 8.7, 9.6], [-2.38, 4.7, 9.75], [2.35, 9.99, 10.33], [5.67, 6.71, 10.39], [0.93, 11.98, 10.96], [3.66, 8.03, 11.12], [-1.04, 3.32, 11.49], [1.14, 7.83, 11.89], [-3.36, 5.65, 12.27], [1.33, 10.32, 12.65], [5.3, 7.63, 12.82], [0.02, 12.36, 13.38], [3.32, 9.05, 13.42], [-1.96, 4.31, 13.99], [2.01, 6.99, 14.14], [0.03, 9.0, 14.54], [2.2, 11.15, 14.94], [-2.29, 6.66, 15.41], [-0.3, 4.75, 15.69], [2.42, 8.66, 15.79], [-2.26, 3.33, 16.41], [-5.6, 6.56, 16.52], [-0.79, 1.34, 16.95], [-3.64, 5.23, 17.31], [1.04, 10.03, 17.48], [-1.12, 5.65, 18.01], [3.57, 7.83, 17.98], [-1.1, 3.01, 18.71], [4.67, 8.57, 33.29], [0.82, 8.06, 33.3], [-0.29, 3.58, 32.59], [-0.87, 6.35, 32.59], [5.75, 6.31, 32.16], [3.08, 6.98, 32.17], [0.8, 1.34, 31.75], [1.37, 5.25, 31.75], [3.75, 4.3, 30.78], [-1.6, 2.3, 30.78], [1.08, 3.3, 30.04], [-0.59, 4.97, 30.04], [4.42, 6.64, 30.02], [2.75, 8.31, 30.02], [-3.26, 3.97, 29.29], [2.08, 5.97, 29.28], [-0.29, 6.93, 28.39], [-0.88, 3.0, 28.39], [1.41, 8.64, 27.85], [4.09, 7.97, 27.85], [0.75, 4.63, 27.34], [1.41, 1.97, 27.35], [2.44, 6.35, 26.78], [6.4, 6.93, 26.78], [-1.25, 2.63, 25.91], [3.41, 3.96, 25.91], [2.75, 8.31, 25.14], [4.42, 6.64, 25.15], [-0.59, 4.97, 25.14], [1.08, 3.3, 25.14], [1.74, 5.64, 24.39], [-2.93, 4.3, 24.4], [4.71, 8.6, 23.52], [0.78, 8.02, 23.48], [-0.26, 3.62, 22.98], [-0.92, 6.31, 22.99], [5.75, 6.3, 22.44], [3.09, 6.97, 22.45], [0.73, 1.34, 21.92], [1.43, 5.25, 21.92], [3.8, 4.33, 21.07], [-1.63, 2.27, 21.06], [1.07, 3.29, 20.27], [-0.6, 4.95, 20.44], [4.43, 6.64, 20.2], [2.67, 8.28, 20.23], [-3.27, 4.0, 19.49], [2.09, 5.91, 19.45], [1.33, 11.91, 33.29], [4.16, 4.72, 33.3], [-3.63, 6.92, 32.59], [2.47, 3.01, 32.59], [2.41, 9.65, 32.16], [-0.26, 10.32, 32.17], [-2.54, 4.68, 31.75], [-1.97, 8.59, 31.75], [0.41, 7.64, 30.78], [-4.94, 5.64, 30.78], [-2.26, 6.64, 30.04], [-3.93, 8.3, 30.04], [1.08, 9.98, 30.02], [-0.59, 11.65, 30.02], [0.08, 0.63, 29.29], [-1.26, 9.31, 29.28], [3.05, 3.59, 28.39], [-4.22, 6.34, 28.39], [4.75, 5.3, 27.85], [0.75, 11.31, 27.85], [-2.59, 7.97, 27.34], [-1.93, 5.3, 27.35], [-0.9, 9.69, 26.78], [3.06, 10.27, 26.78], [-4.59, 5.97, 25.91], [0.07, 7.3, 25.91], [-0.59, 11.65, 25.14], [1.08, 9.98, 25.15], [-3.93, 8.31, 25.14], [-2.26, 6.64, 25.14], [-1.58, 8.97, 24.39], [0.42, 0.96, 24.4], [1.38, 11.94, 23.47], [4.13, 4.67, 23.53], [-3.59, 6.96, 22.99], [2.42, 2.98, 22.98], [2.39, 9.63, 22.4], [-0.22, 10.33, 22.4], [-2.6, 4.66, 21.95], [-1.91, 8.63, 21.93], [0.38, 7.59, 20.96], [-4.9, 5.69, 20.95], [-2.26, 6.64, 20.39], [-3.92, 8.32, 20.45], [1.08, 9.97, 20.11], [-0.51, 11.68, 20.21], [0.07, 0.72, 19.37], [-1.24, 9.28, 19.44]], "relaxed_positions_A": [[1.49, 5.89, 7.02], [-0.1, 7.67, 7.33], [3.29, 4.31, 7.41], [1.99, 2.28, 7.92], [4.6, 6.37, 8.0], [-0.01, 11.1, 8.54], [-2.18, 8.9, 8.81], [-4.35, 6.72, 9.37], [0.29, 2.02, 9.6], [4.3, 4.7, 9.75], [2.35, 3.31, 10.33], [-1.0, 6.71, 10.39], [0.93, 5.3, 10.96], [-3.02, 8.03, 11.12], [-1.04, 10.0, 11.49], [1.14, 1.15, 11.89], [3.32, 5.65, 12.27], [1.33, 3.64, 12.65], [-1.37, 7.63, 12.82], [0.01, 5.69, 13.37], [-3.37, 9.02, 13.42], [-1.98, 10.96, 13.99], [-4.67, 6.95, 14.14], [0.02, 2.34, 14.5], [2.18, 4.49, 14.89], [4.38, 6.66, 15.31], [-0.35, 11.37, 15.73], [-4.31, 8.64, 15.75], [-2.36, 10.02, 16.42], [1.0, 6.7, 16.49], [-0.91, 8.13, 17.13], [2.95, 5.38, 17.12], [1.06, 3.43, 17.41], [5.31, 5.54, 17.98], [-3.41, 7.74, 18.03], [3.23, 3.62, 18.79], [-5.19, 5.89, 7.02], [-0.1, 0.99, 7.33], [-3.39, 4.31, 7.41], [1.99, 8.96, 7.92], [-2.08, 6.37, 8.0], [-0.01, 4.42, 8.54], [-2.18, 2.22, 8.81], [2.33, 6.72, 9.37], [0.29, 8.7, 9.6], [-2.38, 4.7, 9.75], [2.35, 9.99, 10.33], [5.67, 6.71, 10.39], [0.93, 11.98, 10.96], [3.66, 8.03, 11.12], [-1.04, 3.32, 11.49], [1.14, 7.83, 11.89], [-3.36, 5.65, 12.27], [1.33, 10.32, 12.65], [5.3, 7.63, 12.82], [0.01, 12.35, 13.38], [3.31, 9.03, 13.43], [-1.98, 4.3, 14.0], [2.0, 6.98, 14.14], [0.02, 9.01, 14.53], [2.18, 11.15, 14.95], [-2.31, 6.66, 15.38], [-0.33, 4.74, 15.69], [2.41, 8.67, 15.81], [-2.28, 3.34, 16.45], [-5.62, 6.59, 16.51], [-0.82, 1.37, 16.94], [-3.68, 5.25, 17.32], [1.01, 10.04, 17.49], [-1.17, 5.64, 18.01], [3.55, 7.81, 18.02], [-1.07, 3.0, 18.76], [4.69, 8.56, 33.4], [0.84, 8.05, 33.4], [-0.28, 3.57, 32.7], [-0.85, 6.34, 32.7], [5.77, 6.3, 32.27], [3.1, 6.97, 32.27], [0.82, 1.33, 31.86], [1.39, 5.24, 31.85], [3.77, 4.29, 30.89], [-1.58, 2.29, 30.89], [1.1, 3.29, 30.15], [-0.57, 4.95, 30.15], [4.43, 6.63, 30.13], [2.77, 8.3, 30.13], [-3.24, 3.96, 29.39], [2.1, 5.96, 29.39], [-0.27, 6.92, 28.5], [-0.86, 2.99, 28.5], [1.43, 8.63, 27.96], [4.11, 7.96, 27.96], [0.77, 4.62, 27.45], [1.43, 1.95, 27.45], [2.46, 6.33, 26.89], [6.42, 6.92, 26.89], [-1.23, 2.62, 26.02], [3.43, 3.95, 26.02], [2.77, 8.3, 25.25], [4.44, 6.63, 25.25], [-0.57, 4.96, 25.25], [1.1, 3.29, 25.25], [1.76, 5.63, 24.47], [-2.92, 4.29, 24.45], [4.72, 8.58, 23.6], [0.82, 8.02, 23.58], [-0.24, 3.61, 23.07], [-0.9, 6.3, 23.07], [5.78, 6.31, 22.52], [3.08, 6.94, 22.52], [0.74, 1.35, 21.97], [1.46, 5.2, 21.97], [3.82, 4.31, 21.12], [-1.6, 2.27, 21.12], [1.09, 3.26, 20.31], [-0.54, 4.99, 20.45], [4.46, 6.64, 20.27], [2.69, 8.28, 20.31], [-3.25, 3.98, 19.48], [2.11, 5.92, 19.47], [1.35, 11.9, 33.4], [4.18, 4.71, 33.4], [-3.61, 6.91, 32.7], [2.49, 3.0, 32.7], [2.43, 9.64, 32.27], [-0.24, 10.31, 32.27], [-2.52, 4.67, 31.86], [-1.95, 8.58, 31.85], [0.43, 7.63, 30.89], [-4.92, 5.62, 30.89], [-2.24, 6.63, 30.15], [-3.91, 8.29, 30.15], [1.1, 9.97, 30.13], [-0.57, 11.64, 30.13], [0.1, 0.62, 29.39], [-1.24, 9.3, 29.39], [3.07, 3.58, 28.5], [-4.2, 6.33, 28.5], [4.77, 5.29, 27.96], [0.77, 11.3, 27.96], [-2.57, 7.96, 27.45], [-1.91, 5.29, 27.45], [-0.88, 9.67, 26.89], [3.08, 10.26, 26.89], [-4.57, 5.96, 26.02], [0.09, 7.29, 26.02], [-0.57, 11.64, 25.25], [1.1, 9.97, 25.25], [-3.91, 8.3, 25.25], [-2.24, 6.63, 25.25], [-1.56, 8.97, 24.46], [0.43, 0.95, 24.47], [1.38, 11.92, 23.58], [4.16, 4.67, 23.6], [-3.58, 6.95, 23.08], [2.44, 2.96, 23.07], [2.44, 9.66, 22.49], [-0.24, 10.29, 22.48], [-2.54, 4.64, 21.96], [-1.92, 8.61, 21.97], [0.39, 7.57, 21.06], [-4.87, 5.69, 21.07], [-2.23, 6.63, 20.4], [-3.91, 8.27, 20.51], [1.09, 9.96, 20.15], [-0.48, 11.67, 20.27], [0.1, 0.69, 19.33], [-1.24, 9.28, 19.43]], "largest_force_eV_per_A": 0.072}, "notes_on_the_results": {"warnings": ["The joined cell has rearranged, moving an atom of Si in Ti₅Si₄ by 2.2 Å, and another search could end elsewhere."]}, "run_times": ["structure search with the learned potential PET-MAD and D3 (168 atoms): 709 s on 16 vCPUs (AMD EPYC).", "r²SCAN+rVV10 relaxation of a slab in our DFT code, 7 runs (72 to 168 atoms): 61 to 333 s each on 16 vCPUs (AMD EPYC, Intel Xeon).", "r²SCAN+rVV10 single point of a slab in our DFT code, 3 runs (168 atoms): 162 to 175 s each on 60 vCPUs (AMD EPYC).", "r²SCAN+rVV10 single point of a slab in our DFT code, 4 runs (72 to 96 atoms): 47 to 81 s each on 16 vCPUs (AMD EPYC)."]}